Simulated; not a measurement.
{"material": "amorphous SiO₂/largely crystalline HfO₂ with an oxide layer of 75% Ge and 25% Sr", "family": "dipole layers between amorphous silica and largely crystalline hafnia", "design": {"dopant": "Ge", "codopant": "Sr", "share": 25}, "added_cations_1e14_per_cm2": {"Ge": 5.44, "Sr": 1.81}, "method": "Learned potentials made this structure. NEP89 quenched the two films, and PET-MAD relaxed them, and then, with every mass set to 25 u, melted the middle of the stack at 5000 K, held it at 3200 K for 4.5 ps, cooled it to 1400 K in 9 ps and then to 100 K, and relaxed it. r²SCAN at 500 eV (PAW, Γ point, dipole correction) then relaxed it for up to 12 steps, towards 0.12 eV/Å. Atoms tagged 0 stayed where the potentials put them, and those tagged 2 moved as one body. The undoped stacks' and crystalline oxides' values were calculated beforehand in the DFT code, with the same PAW files. A threshold shift is the vacuum step of a blank, which is the same stack with a layer of HfO₂, less this stack's.", "check_against_measurements": "This method missed its check: for six elements, differences between mean shifts were 0.32 V off, where 0.25 was allowed and predicting no change gives 0.44. That supports a large change's direction, and not its size. The other quantities are unchecked. No measured shift was compared for Ge. Measured with Sr alone, in other stacks: the most negative of five caps of unknown dose (Kirsch et al., Applied Physics Letters, 2008), whose shifts were 0.25 to 0.6 V in size (Sivasubramani et al., VLSI Symposium 2007).", "limits": "There is no silicon channel, gate metal or fixed charge, and the layer was put at the interface by hand. The potentials have no explicit long-range electrostatics. PET-MAD's energies favour large dipoles more than r²SCAN's do, so it probably exaggerates differences between layers. The slab's free faces can set its gap. The melt's height is fixed by an assumed volume for each oxide, which the added thickness mostly repeats.", "note": "This is one small glass. Its step scatters from glass to glass by 0.6 to 1.2 V, depending on the layer, so only the mean of many is a prediction. A state's shares are as the DFT code divides it among the atoms, and another division would give other shares.", "zero_of_the_shifts": "The blank only adds HfO₂ to HfO₂, which should shift nothing, yet its vacuum step lies 0.26 ± 0.05 V from that of the stack with no layer, for an unknown cause. So the zero of these shifts is unsure by about that much, and those from the blank were mostly more negative than the measured ones.", "threshold_shift_of_all_cells_V": {"mean": -0.5, "standard_error": 0.07, "cells": 128, "mean_from_the_stack_with_no_layer": -0.235}, "r2SCAN": {"vacuum_step_hafnia_less_silica_eV": -1.949, "slab_gap_eV": 3.682, "highest_filled_state_shares": {"O": 0.94, "Si": 0.0, "Hf": 0.01, "Sr": 0.02, "Ge": 0.03}, "lowest_empty_state_shares": {"O": 0.55, "Si": 0.0, "Hf": 0.19, "Sr": 0.02, "Ge": 0.23}, "threshold_shift_V": 0.125, "largest_force_left_eV_per_angstrom": 0.112, "dopants": {"Ge": {"effective_coordination_number": 4.4, "oxygen_bond_angstrom": 1.797, "share_of_its_oxygens_on_Si": 0.14, "share_of_its_oxygens_on_Hf": 0.67}, "Sr": {"effective_coordination_number": 3.84, "oxygen_bond_angstrom": 2.505, "share_of_its_oxygens_on_Si": 0.11, "share_of_its_oxygens_on_Hf": 0.78}}, "Si_O_Si_bridges": 42, "oxygens_on_one_Si": 12, "O_O_bonds": 0}, "structure_from_the_learned_potentials": {"cell_angstrom": [10.5, 10.5, 29.0], "elements": "O Si O O O O O O Si Si O O O Si O O O Si O O Si O O O Si Si O Si Si Si Si O O O O O O Si Si O Si O Si O O O O O Si Si O O O Si O O O Si O O Si O Si O O Si Si O O O O O Hf O O O Hf O O O O O O O O O Hf O Hf O O O O O O O Hf O O O O O Hf O Hf O O O Hf O Hf Hf Hf O O O Hf O Hf Hf O O O Hf Hf O Hf O Hf O O Hf O O O Hf O Hf Hf Hf O Hf O O O O O Sr Ge O O Ge Sr Ge Ge O O O O O O Ge Ge O O O", "tags": "1100001100011111010100011011000110001000100101011100010010010101011010002121112222112222121221221112211112122222121211112112212221221111121221111111111111111111111111", "positions_angstrom": [[1.384, 4.21, 11.167], [0.694, 1.221, 9.149], [7.84, 9.416, 5.579], [8.157, 5.403, 7.368], [1.144, 0.239, 5.826], [3.814, 4.537, 5.566], [6.444, 9.017, 10.311], [6.737, 0.985, 9.646], [5.002, 1.686, 6.101], [2.759, 5.348, 6.529], [5.724, 2.92, 5.355], [7.752, 5.19, 14.179], [4.314, 0.105, 9.671], [3.101, 0.507, 10.703], [8.104, 9.177, 16.679], [9.806, 7.605, 18.126], [7.448, 3.324, 8.877], [10.358, 3.818, 10.773], [1.737, 1.59, 7.948], [3.206, 9.917, 11.877], [8.158, 5.497, 5.741], [0.932, 2.723, 5.628], [3.029, 6.828, 5.947], [9.467, 4.807, 9.754], [9.881, 8.184, 11.594], [9.995, 9.21, 8.631], [9.885, 8.426, 10.0], [2.565, 3.439, 12.014], [6.322, 9.556, 6.145], [4.019, 7.942, 6.563], [8.679, 4.283, 8.418], [5.211, 5.635, 9.942], [9.655, 6.66, 11.996], [1.177, 5.092, 6.428], [6.14, 9.698, 7.763], [0.122, 8.522, 5.583], [5.659, 4.472, 15.622], [4.744, 5.787, 8.425], [5.435, 4.437, 5.81], [9.903, 0.354, 8.681], [5.207, 4.323, 10.939], [5.652, 0.36, 5.485], [0.051, 3.935, 6.206], [3.907, 4.351, 11.904], [9.838, 3.474, 7.6], [5.07, 3.063, 9.918], [8.956, 8.503, 7.619], [1.631, 0.281, 10.07], [2.166, 9.145, 12.846], [6.176, 2.356, 8.994], [4.578, 7.365, 8.0], [5.369, 8.294, 5.731], [9.338, 4.465, 5.252], [7.01, 8.615, 11.787], [8.583, 6.984, 5.34], [2.973, 9.179, 6.472], [0.032, 2.391, 10.028], [1.333, 9.26, 6.429], [5.412, 1.902, 7.646], [3.002, 1.997, 11.362], [9.041, 8.372, 5.997], [3.888, 2.34, 15.968], [1.845, 1.586, 6.328], [4.485, 9.49, 20.277], [5.596, 4.886, 7.372], [6.716, 5.68, 15.325], [5.867, 10.142, 9.321], [3.397, 1.702, 5.918], [0.837, 8.62, 12.132], [3.217, 5.222, 8.111], [0.969, 8.95, 7.986], [6.674, 5.241, 5.111], [6.55, 7.654, 23.462], [8.574, 9.098, 12.065], [0.006, 5.916, 23.836], [3.907, 2.35, 20.166], [8.093, 5.453, 12.274], [3.752, 0.555, 18.119], [2.448, 9.412, 23.883], [5.253, 9.404, 23.832], [2.766, 4.157, 22.059], [0.047, 4.168, 21.873], [6.519, 2.281, 20.263], [10.064, 3.099, 14.855], [2.448, 5.906, 23.877], [8.022, 0.658, 22.072], [6.548, 0.655, 23.459], [7.694, 9.408, 23.889], [4.991, 4.053, 19.628], [0.053, 0.659, 21.876], [1.534, 9.245, 19.627], [10.498, 2.419, 23.827], [2.772, 0.657, 22.068], [1.312, 5.872, 19.318], [5.303, 7.649, 21.874], [8.025, 7.662, 22.078], [4.949, 8.581, 14.328], [1.315, 3.43, 16.607], [6.225, 0.039, 18.054], [5.296, 4.154, 21.866], [2.442, 2.411, 23.878], [9.342, 2.474, 20.235], [0.374, 0.322, 19.809], [8.275, 1.749, 17.466], [5.207, 0.838, 19.712], [0.055, 7.673, 21.883], [6.66, 1.781, 15.435], [8.019, 4.163, 22.066], [3.886, 5.906, 22.349], [7.689, 2.408, 23.878], [9.137, 5.912, 22.362], [1.299, 4.16, 23.456], [2.764, 2.39, 17.639], [5.302, 0.65, 21.871], [0.699, 8.721, 16.177], [5.251, 5.9, 23.828], [7.822, 2.964, 18.96], [1.415, 5.652, 15.056], [5.178, 7.696, 19.709], [0.246, 4.163, 19.705], [5.247, 2.407, 23.825], [3.442, 9.393, 15.854], [3.156, 8.099, 13.578], [1.304, 7.662, 23.466], [1.299, 0.661, 23.461], [4.297, 5.932, 20.161], [3.888, 9.407, 22.355], [7.694, 5.905, 23.887], [9.132, 2.412, 22.353], [9.538, 9.384, 20.295], [0.004, 9.42, 23.847], [3.883, 2.408, 22.348], [6.077, 9.322, 12.916], [5.799, 2.793, 17.975], [7.542, 6.044, 16.654], [0.381, 7.624, 19.878], [4.462, 8.132, 17.864], [6.544, 4.156, 23.454], [10.132, 1.918, 16.509], [9.141, 9.412, 22.367], [2.773, 7.66, 22.071], [8.178, 6.211, 18.498], [9.377, 4.258, 18.257], [9.405, 5.954, 20.251], [9.385, 3.755, 12.057], [5.756, 6.914, 14.864], [9.017, 0.692, 15.368], [2.536, 6.147, 17.06], [9.758, 9.084, 17.136], [3.542, 4.156, 18.206], [1.145, 2.315, 19.079], [7.406, 0.349, 16.42], [8.264, 2.132, 13.496], [1.801, 9.978, 15.607], [5.502, 2.854, 16.221], [7.029, 7.577, 19.272], [1.483, 0.978, 16.403], [6.585, 4.189, 11.74], [2.05, 3.238, 13.542], [6.868, 4.797, 19.205], [5.81, 9.847, 15.759], [1.114, 4.011, 14.849], [4.687, 9.778, 17.208], [10.147, 0.109, 17.941], [1.602, 10.249, 13.922], [6.929, 7.02, 11.913]]}, "structure_after_r2SCAN": {"cell_angstrom": [10.5, 10.5, 29.0], "elements": "O Si O O O O O O Si Si O O O Si O O O Si O O Si O O O Si Si O Si Si Si Si O O O O O O Si Si O Si O Si O O O O O Si Si O O O Si O O O Si O O Si O Si O O Si Si O O O O O Hf O O O Hf O O O O O O O O O Hf O Hf O O O O O O O Hf O O O O O Hf O Hf O O O Hf O Hf Hf Hf O O O Hf O Hf Hf O O O Hf Hf O Hf O Hf O O Hf O O O Hf O Hf Hf Hf O Hf O O O O O Sr Ge O O Ge Sr Ge Ge O O O O O O Ge Ge O O O", "tags": "1100001100011111010100011011000110001000100101011100010010010101011010002121112222112222121221221112211112122222121211112112212221221111121221111111111111111111111111", "positions_angstrom": [[1.382, 4.158, 11.217], [0.703, 1.209, 9.15], [7.84, 9.416, 5.579], [8.157, 5.403, 7.368], [1.144, 0.239, 5.826], [3.814, 4.537, 5.566], [6.491, 9.016, 10.34], [6.744, 0.973, 9.637], [5.002, 1.686, 6.101], [2.759, 5.348, 6.529], [5.724, 2.92, 5.355], [7.824, 5.152, 14.238], [4.329, 0.065, 9.686], [3.108, 0.463, 10.71], [8.288, 9.003, 16.747], [10.001, 7.407, 18.209], [7.448, 3.324, 8.877], [10.356, 3.788, 10.793], [1.737, 1.59, 7.948], [3.212, 9.862, 11.871], [8.158, 5.497, 5.741], [0.932, 2.723, 5.628], [3.029, 6.828, 5.947], [9.467, 4.776, 9.771], [9.926, 8.146, 11.6], [9.995, 9.21, 8.631], [9.926, 8.431, 10.011], [2.587, 3.39, 12.03], [6.322, 9.556, 6.145], [4.019, 7.942, 6.563], [8.679, 4.283, 8.418], [5.198, 5.636, 9.945], [9.666, 6.618, 11.972], [1.177, 5.092, 6.428], [6.14, 9.698, 7.763], [0.122, 8.522, 5.583], [5.798, 4.36, 15.76], [4.744, 5.787, 8.425], [5.435, 4.437, 5.81], [9.903, 0.354, 8.681], [5.208, 4.323, 10.936], [5.652, 0.36, 5.485], [0.051, 3.935, 6.206], [3.91, 4.325, 11.904], [9.838, 3.474, 7.6], [5.087, 3.052, 9.93], [8.956, 8.503, 7.619], [1.636, 0.265, 10.07], [2.246, 9.046, 12.868], [6.182, 2.346, 8.99], [4.578, 7.365, 8.0], [5.369, 8.294, 5.731], [9.338, 4.465, 5.252], [7.051, 8.598, 11.817], [8.583, 6.984, 5.34], [2.973, 9.179, 6.472], [0.038, 2.37, 10.04], [1.333, 9.26, 6.429], [5.412, 1.902, 7.646], [3.027, 1.952, 11.376], [9.041, 8.372, 5.997], [4.121, 2.153, 16.032], [1.845, 1.586, 6.328], [4.718, 9.269, 20.372], [5.596, 4.886, 7.372], [6.827, 5.589, 15.433], [5.883, 10.121, 9.331], [3.397, 1.702, 5.918], [0.878, 8.551, 12.188], [3.217, 5.222, 8.111], [0.969, 8.95, 7.986], [6.674, 5.241, 5.111], [6.819, 7.431, 23.558], [8.624, 9.066, 12.086], [0.275, 5.693, 23.932], [4.158, 2.134, 20.277], [8.106, 5.416, 12.325], [3.966, 0.357, 18.195], [2.717, 9.189, 23.979], [5.522, 9.18, 23.928], [3.035, 3.934, 22.155], [0.316, 3.944, 21.968], [6.76, 2.031, 20.345], [10.204, 2.967, 14.982], [2.717, 5.683, 23.973], [8.291, 0.434, 22.167], [6.817, 0.432, 23.555], [7.963, 9.185, 23.985], [5.213, 3.839, 19.706], [0.322, 0.436, 21.972], [1.754, 9.03, 19.704], [10.767, 2.196, 23.922], [3.041, 0.434, 22.164], [1.534, 5.674, 19.382], [5.572, 7.426, 21.97], [8.294, 7.439, 22.174], [5.062, 8.472, 14.368], [1.531, 3.244, 16.664], [6.435, -0.157, 18.125], [5.565, 3.93, 21.962], [2.711, 2.188, 23.974], [9.59, 2.269, 20.336], [0.598, 0.11, 19.887], [8.491, 1.519, 17.594], [5.43, 0.613, 19.8], [0.324, 7.45, 21.979], [6.903, 1.652, 15.535], [8.288, 3.94, 22.162], [4.155, 5.683, 22.445], [7.958, 2.185, 23.973], [9.406, 5.689, 22.458], [1.568, 3.937, 23.552], [2.97, 2.179, 17.681], [5.57, 0.427, 21.967], [0.861, 8.525, 16.226], [5.52, 5.676, 23.924], [8.053, 2.749, 19.072], [1.555, 5.518, 15.188], [5.404, 7.481, 19.797], [0.481, 3.961, 19.779], [5.516, 2.184, 23.921], [3.608, 9.195, 15.931], [3.282, 8.015, 13.565], [1.573, 7.439, 23.562], [1.568, 0.438, 23.556], [4.54, 5.716, 20.249], [4.157, 9.184, 22.45], [7.963, 5.682, 23.983], [9.401, 2.189, 22.448], [9.775, 9.167, 20.39], [0.273, 9.197, 23.943], [4.152, 2.184, 22.444], [6.148, 9.308, 12.971], [6.034, 2.632, 18.053], [7.693, 5.915, 16.752], [0.597, 7.418, 19.955], [4.702, 7.943, 17.948], [6.813, 3.933, 23.55], [10.33, 1.756, 16.622], [9.41, 9.189, 22.462], [3.042, 7.436, 22.167], [8.388, 5.996, 18.581], [9.609, 4.029, 18.325], [9.645, 5.728, 20.336], [9.385, 3.704, 12.084], [5.841, 6.816, 15.0], [9.231, 0.53, 15.469], [2.83, 5.945, 17.115], [9.937, 8.88, 17.208], [3.756, 3.929, 18.297], [1.36, 2.1, 19.133], [7.604, 0.182, 16.513], [8.518, 1.926, 13.559], [1.964, 9.781, 15.675], [5.721, 2.709, 16.301], [7.258, 7.355, 19.386], [1.678, 0.787, 16.482], [6.584, 4.23, 11.737], [2.112, 3.157, 13.568], [7.107, 4.583, 19.319], [5.978, 9.72, 15.806], [1.248, 3.884, 14.94], [4.896, 9.586, 17.273], [10.37, -0.116, 18.032], [1.736, 10.115, 14.006], [6.948, 7.007, 11.987]]}, "run_times": ["melt and quench of 2 cells with the learned potential PET-MAD, 64 runs (166 atoms): 2,012 to 7,295 s each on 4 vCPUs (AMD EPYC, Intel Xeon).", "r²SCAN relaxation, 128 runs (166 atoms): 103 to 1,021 s each on 16 vCPUs (AMD EPYC, Intel Xeon).", "HSE06 single point, 4 runs (166 atoms): 735 to 802 s each on 16 vCPUs (AMD EPYC, Intel Xeon)."]}